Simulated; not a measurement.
{"film": "amorphous In–Sn oxide (In:Sn = 5:1)", "defect": "one added H", "series": "Added H atoms in amorphous In–Sn oxide (In:Sn = 5:1), from site to site", "method": "Plane-wave PAW DFT in our DFT code, at the one k-point (¼, ¼, ¼) and at the film's own fixed lattice. r²SCAN found the structures, with the middle of a smooth cutoff at 330 eV in the searches and then at 540 eV. HSE06, DD-PBE0 and HISS are single points at those structures, at 510 eV. DD-PBE0 has 1/ε∞ = 0.242 of exact exchange, by the film's calculated ε∞, and HISS is a double range-separated hybrid. An even number of electrons was relaxed without spin, and then tested for a lower magnetic state in r²SCAN, but in the hybrids only at saddles with a narrow gap. \"HSE06, relaxed\" is no single point, but has each structure converged again in HSE06. At each charge DFT relaxed starting structures about the site, and for a full shell that stayed there a learned potential proposed more. The lowest form at the site was taken, which needn't be the lowest in the cell. Where hops were searched, it then settled, step by step, into any lower minimum that it reaches with its electrons kept, either over less than 0.2 eV or, if that minimum is no hop away, by a way no higher than its lowest hop. Values are for the settled form unless they say otherwise. H was searched throughout one sphere, of radius 3.5 Å about an O, so its forms lie at different places. At +1 it's a hydroxyl. At −1 it was searched as H⁻ on metal, and separately as a hydroxyl beside two electrons that metals trap within 4.2 Å of the H, and a level takes the lower of those in each method unless it says otherwise. That second search mostly began by drawing two metals together as the O between them made way, or by making room for a lone pair on any Sn, Sb or Ge. It had no learned potential, hops or settling, so how fast its form arises is unknown, and charge 0 wasn't started from it. A formation energy has the Fermi level at the conduction edge, counts O from ½O₂ and H from ½H₂ at rest, and has Kumagai and Oba's correction for a charge's images. A level (q/q′) is the Fermi level at which those charges tie. Levels are counted from the same method's conduction edge in the perfect cell, with its atoms at rest, so a negative one is in the gap and a positive one in the band. That edge is at Γ, from a 2×2×2 mesh. Electrons that spread over more than a quarter of the atoms are the band's, and give no value. Atoms' shares and charges, lengths and harmonic wavenumbers are r²SCAN's. A free energy adds the ideal gas and three modes for each atom that comes or goes, and no other change in the film's vibrations or edges. To see whether the glass itself had relaxed, each full shell's form was undone, with any missing O put back in the best of up to 25 holes. A form one hop away wasn't, and may include such a gain. It's the end of one of the lowest few hops, and others may end lower. A metal counts as bonded to O and to H within 2.65 and 2.45 Å for In and 2.6 and 2.35 Å for Sn. A bond to O is broken or made if it passes that by 0.15 Å on both sides. Coordinates are in Å from the O, the vacant site, the H or the middle of two H.", "film's_making": "The film is modelled by 6 cubic and periodic cells of 155 atoms, with no surface and no hydrogen of their own. They're fully oxidised (In at +3, Sn at +4), so no cation dopes them, and they have no carriers. A learned potential cooled each from a melt, at 30 K/ps from 1,900 to 700 K, at no pressure. Its cations began mixed at random, and cells so small can't show whether they would separate. 3 more of this film's cells were dropped for beginning to crystallise. r²SCAN relaxed the cells to zero pressure, though a cube keeps a shear stress, mostly of 1 to 2 GPa, and aged them: it put a vacancy (neutral, and +2) or a proton at each O, or a hydride beside each metal atom, relaxed, undid that and relaxed again, and kept forms that were over 0.04 eV lower with no O–O or metal–metal bond. A wider search can still find lower ones. A sputtered or ALD film isn't made so, and its structure may differ.", "known_errors": "A random sample of defects was repeated, across some tens of amorphous oxides of In or Sn with various other cations. At the same structures, 34 r²SCAN levels differed in VASP by 0.03 eV, and 70 formation energies by 0.05 (root mean squares; 2 and 4% of the gap). From each method's conduction edge, 136 levels lay on average 0.53 eV higher in r²SCAN than in the RPA with G₀W₀'s edge, and 0.38 higher in HSE06 (20 and 14% of G₀W₀'s gap). DD-PBE0's and HISS's differed from the RPA's by 2 and 4% of it (root mean squares), though their gaps are 19 and 23% wider. None of those was a one-electron level, or that of a hydroxyl's own search. At 16 sites in ten oxides with other cations than In, Ga and Zn, about 50% more starts were added to r²SCAN's search for a hydroxyl at −1. Fourteen kept their energy within 0.05 eV. One came out 0.09 eV higher, and one 0.74 lower, which lowers its level by about a third of r²SCAN's gap. The following tests are of the same methods in amorphous In–Ga–Zn oxides. At 34 sites r²SCAN's search was repeated with twice the effort and another seed. Of their 60 forms, 49 kept their energy within 0.05 eV. Seven came out lower, by up to 0.4 eV (about 30% of r²SCAN's gap), and four higher, by up to 0.75. Forms in five compositions were relaxed again in cells eight times as large, in r²SCAN at the lower cutoff and with no new search. Some bare vacancies then gave their electrons to the band, and fell by 0.4 to 1.5 eV (30% of r²SCAN's gap or more), so the small cell can hold forms that a film wouldn't. They were all three neutral ones whose filled level lay within 0.3 eV of the conduction edge, three of 13 from there to 0.7, and seven of nine at +1 within 0.6, but none of 13 deeper forms. With electrons kept at the defect, 39 levels moved by 0.05 eV (root mean square; 4% of that gap), and 81 formation energies by 0.06, but 20 others, in which more than five atoms move over 0.5 Å, by 0.18 (15%). Those tests were made before the hydroxyl was searched at −1. With about twice the starts its energy stayed within 0.05 eV at 17 of 24 sites, fell at six, by up to 0.3 eV (about 25% of r²SCAN's gap), and rose at one, by 0.4. A site then also starts from the whole cell's other minima, which lowered about one in eight, by a median of 0.3 eV and up to 1.2. Others may be missed by as much. In cells eight times as large, 20 forms with two electrons trapped beside one H were relaxed again too. Five of the nine whose filled level lay over r²SCAN's conduction edge or within 0.3 eV of it gave them to the band, but none of 11 deeper ones. With their electrons kept, their levels moved by 0.05 eV (root mean square; 3% of r²SCAN's gap). With the hydroxyl, 13 r²SCAN levels differed in VASP by 0.02 eV (2% of the gap), and 11 lay on average 0.57 eV over the RPA's, HSE06's 0.36 over, DD-PBE0's 0.04 under and HISS's 0.06 over (19, 12, 1 and 2% of G₀W₀'s gap). The correction for images puts its whole charge at the H, which by a model of two point charges lowers its level by about 0.02 eV.", "lab_check": "Nothing that this method gives for defects in this film has been checked against measurements. Against six measured amorphous oxides with Sn or Mg, HSE06's gaps were on average 31% too narrow, and HISS's and DD-PBE0's 12 and 15% off (root mean squares). What follows is of the same method in oxides of In, Ga and Zn alone. We found no measured thermodynamic level or formation energy of this defect in an amorphous film, so those and their trends with composition are unchecked. r²SCAN and HSE06 make H a shallow donor in crystalline ZnO, In₂O₃ and β-Ga₂O₃, as H or muonium is observed to be, while DD-PBE0 and HISS put its (+1/−1) level 0.3 eV under β-Ga₂O₃'s conduction edge. In dense amorphous InGaZnO₄ each method makes the lowest H⁺ stabler than the lowest H⁻ up to the conduction edge, in all eight cells, and in HSE06 no neutral atom was stable at any of 58 sites, as measured carriers and muons imply. A hydroxyl beside two trapped electrons, which was searched after that check, is stabler than the cell's lowest H⁺ at the edge in one of them in DD-PBE0 and HISS, and in none in r²SCAN or HSE06. With no bar set, H⁻'s filled level there (at the 50 or so sites where it stood out from the valence band) was on average 27% shallower in HSE06 than a measured state that grows with H but may be OH's, and 3 to 6% deeper in HISS and DD-PBE0. Five of hydrogen's harmonic wavenumbers in crystalline ZnO and In₂O₃ were 5.3% from measured ones in r²SCAN (root mean square, with the stretches' anharmonicity taken out), which just misses our bar of 5%. HSE06's gap of amorphous InGaZnO₄ is 21% under measured ones, and DD-PBE0's and HISS's are 8 to 9% over.", "cell": {"atoms": "In50 Sn10 O95", "side_Å": 12.59, "film's_density_g/cm³": 6.92}, "site": "cell 2, site 140, an O that was chosen at random, apart from its cell's others", "cell's_gap_eV": {"r²SCAN": 0.84, "HSE06": 1.75, "DD-PBE0": 2.36, "HISS": 2.68, "HSE06, relaxed": 1.82}, "calculated_static_permittivity_in_the_correction": 17.0, "charges": [{"charge": "+1", "starting_structures": "58, of which 18 went to another place or bonding", "hydrogen_is": "a hydroxyl", "hydrogen": [{"nearest_O_Å": 1.028, "next_O_Å": 1.52, "between_those_O_Å": 2.53, "nearest_O's_metals": "In at 2.18 Å (5 O), In at 2.22 Å (5 O), In at 2.32 Å (6 O)", "Bader_charge_e": 0.63}], "from_the_chosen_site_Å": 2.73, "film's_change": {"furthest_move": "O by 0.90 Å", "move_over_0.5_Å": "4 O and 3 In", "bonds_broken": "4 In–O", "bonds_made": "4 In–O"}, "atoms_within_3.5_Å_xyz": "H 0.00 0.00 0.00; O -0.88 -0.37 -0.39; O 1.06 0.80 0.74; In -2.19 0.53 1.16; In -0.85 0.06 -2.52; In 1.02 2.45 -0.54; O -0.45 -1.08 2.47; O 2.18 -0.82 -1.44; In -1.05 -2.51 0.46; In 2.84 -0.26 0.58; O -1.10 2.74 -0.41; O 0.74 1.41 -2.53; In 0.59 0.74 2.83; O -1.25 1.93 2.38; O -2.64 -1.47 1.35; O -0.16 -3.16 -1.30", "H's_wavenumbers_cm⁻¹": [2529, 1249, 1144], "formation_energy_eV": {"r²SCAN": -1.93, "HSE06": -1.83, "DD-PBE0": -1.56, "HISS": -1.44, "HSE06, relaxed": -1.78}, "of_which_the_images'_correction_in_r²SCAN_eV": 0.07}, {"charge": "0", "searched_without": "any start from the hydroxyl beside trapped electrons, which with one electron may be a form too, and the lowest", "starting_structures": "2, of which 2 gave electrons to the conduction band", "no_form": "r²SCAN found none here, and the hybrids weren't tried."}, {"charge": "−1", "searched_as": "H⁻ on metal", "starting_structures": "45, of which 5 went to another place or bonding and 21 gave electrons to the conduction band", "hydrogen_is": "H on metal", "hydrogen": [{"nearest_O_Å": 2.479, "its_metals": "In at 1.77 Å (5 O), In at 1.85 Å (5 O)", "Bader_charge_e": -0.4}], "from_the_chosen_site_Å": 1.81, "film's_change": {"furthest_move": "O by 1.09 Å", "move_over_0.5_Å": "6 O and 1 In", "bonds_broken": "3 In–O", "bonds_made": "4 In–O"}, "atoms_within_3.5_Å_xyz": "H 0.00 0.00 0.00; In 1.40 -0.94 -0.54; In -1.82 -0.12 -0.31; O -1.60 -1.15 1.50; O 0.98 2.22 0.59; O 1.55 0.36 -2.25; O -1.28 0.33 -2.42; O 2.52 0.02 1.14; O -2.26 1.91 -0.31; O 0.78 -2.94 0.33; In -0.90 0.04 3.14; In 1.94 2.32 -1.32; In -0.81 3.22 0.08; O 1.04 -2.30 -2.31; O 0.65 -1.44 3.07", "H's_wavenumbers_cm⁻¹": [1830, 861, 628], "highest_filled_Kohn–Sham_level_with_over_8%_on_H,_where_near_or_over_the_valence_edge_eV": {"r²SCAN": -0.75, "HSE06": -1.57, "DD-PBE0": -2.18, "HISS": -2.42, "HSE06, relaxed": -1.62}, "formation_energy_eV": {"r²SCAN": 2.29, "HSE06": 1.93, "DD-PBE0": 1.68, "HISS": 1.25, "HSE06, relaxed": 1.91}, "of_which_the_images'_correction_in_r²SCAN_eV": 0.03}, {"charge": "−1", "searched_as": "a hydroxyl beside two trapped electrons", "starting_structures": "103, of which 85 gave electrons to the conduction band, 4 trapped their charge elsewhere in the film and 6 went to another place or bonding", "hydrogen_is": "a hydroxyl", "hydrogen": [{"nearest_O_Å": 1.023, "next_O_Å": 1.57, "between_those_O_Å": 2.53, "nearest_O's_metals": "Sn at 2.10 Å (4 O), In at 2.36 Å (6 O), In at 2.47 Å (6 O)", "Bader_charge_e": 0.6}], "trapped_electrons": {"of_the_highest_filled_level": "Sn with 4 O has 27% (and gains 0.84 e)"}, "from_the_chosen_site_Å": 1.94, "film's_change": {"furthest_move": "O by 1.17 Å", "move_over_0.5_Å": "2 O", "bonds_broken": "2 In–O and 1 Sn–O", "bonds_made": "1 In–O"}, "atoms_within_3.5_Å_xyz": "H 0.00 0.00 0.00; O 0.90 0.47 0.13; O -1.57 -0.03 -0.05; In -1.00 2.02 0.34; In 0.96 0.71 -2.22; In -1.47 -1.44 1.46; Sn 1.98 -0.73 1.48; O 0.83 -1.50 -1.98; O 0.47 -2.36 1.05; O -0.57 2.00 -1.69; O -0.43 -0.37 3.00; O -1.75 -2.69 -0.67; In 0.33 -3.25 -0.95; O -1.88 1.88 2.26", "H's_wavenumbers_cm⁻¹": [2598, 1281, 1105], "trapped_electrons'_Kohn–Sham_level_eV": {"r²SCAN": 0.36, "HSE06": 0.03, "DD-PBE0": -0.54, "HISS": -0.32, "HSE06, relaxed": -0.29}, "formation_energy_eV": {"r²SCAN": 0.87, "HSE06": 0.63, "DD-PBE0": 0.38, "HISS": 0.33, "HSE06, relaxed": 0.56}, "of_which_the_images'_correction_in_r²SCAN_eV": 0.06, "to_add_for_a_free_energy_eV": {"for its H, against 0.05 bar of H₂": {"100 °C": 0.43}}, "relaxed_at_+1,_in_r²SCAN_at_the_lower_cutoff": {"over_the_form_given_at_+1_eV": 0.34, "film's_furthest_atom_from_its_first_place_Å": 0.44}}], "level_(+1/−1)_from_the_conduction_edge_eV": {"r²SCAN": 1.4, "HSE06": 1.23, "DD-PBE0": 0.97, "HISS": 0.88, "HSE06, relaxed": 1.17}, "that_level_with_each_form_at_−1_eV": {"searched as H⁻ on metal": {"r²SCAN": 2.11, "HSE06": 1.88, "DD-PBE0": 1.62, "HISS": 1.34, "HSE06, relaxed": 1.84}, "searched as a hydroxyl beside two trapped electrons": {"r²SCAN": 1.4, "HSE06": 1.23, "DD-PBE0": 0.97, "HISS": 0.88, "HSE06, relaxed": 1.17}}, "stable_charge_at_the_conduction_edge,_before_any_hop": {"r²SCAN": "+1", "HSE06": "+1", "DD-PBE0": "+1", "HISS": "+1", "HSE06, relaxed": "+1"}, "those_methods_agree_on_it": true, "notes": ["In the second form at −1, in r²SCAN, HSE06 and relaxed HSE06, the highest filled level lies over the conduction edge or within 0.3 eV of it, so in a larger cell the band may take its electrons."], "note_on_the_runs": "A run of rough relaxations has up to four, with the time of all and the steps of the longest.", "run_times": ["rough r²SCAN relaxations of a search, in our DFT code, 63 runs (155 to 156 atoms): 47 to 2,619 s each on 4 vCPUs (AMD EPYC, AMD EPYC 9755, Intel Xeon).", "relaxations with a learned potential, and not DFT, 2 runs (156 atoms): 6 to 7 s each on one shared H100.", "r²SCAN relaxation and single point, in our DFT code, 5 runs (155 to 156 atoms): 148 to 493 s each on 8 vCPUs (AMD EPYC, Intel Xeon).", "single points in HSE06, DD-PBE0, HISS, with the search for lower states, in our DFT code, 4 runs (155 to 156 atoms): 40 to 47 s each on one H100.", "HSE06 relaxation and single point, in our DFT code, 4 runs (155 to 156 atoms): 20 to 36 s each on one H100.", "r²SCAN force constants by finite differences, in our DFT code, 3 runs (156 atoms): 338 to 1,139 s each on 8 vCPUs (AMD EPYC, Intel Xeon).", "the molecule H₂ in each method, in our DFT code (2 atoms): 97 s on 8 vCPUs (AMD EPYC).", "single points in r²SCAN, HSE06, DD-PBE0, HISS, with the search for lower states, in our DFT code (155 atoms): 3,562 s on 32 vCPUs (AMD EPYC 9755).", "single points in HSE06, with the search for lower states, in our DFT code (155 atoms): 1,175 s on 32 vCPUs (AMD EPYC 9755)."]}